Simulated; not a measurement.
{"formula": "HfTi2PdN", "space_group": "P4/mmm", "property": "electric field gradients and quadrupole couplings", "method": {"name": "r²SCAN", "program": "dft", "known_error": "In our tests on 74 crystals, 83 quadrupole couplings of various elements lay typically 10% from the measured ones, and within 25% four times in five, though small ones can be far off."}, "notes": ["The gradients are for atoms at rest. Vzz is the tensor's principal value of largest size. A coupling is the size of eQVzz/h, for the isotope's tabulated quadrupole moment Q (Stone, IAEA, INDC(NDS)-0833, 2021).", "Spin–orbit coupling is left out, which can move the gradients at and beside Hf. In our tests it moved some heavy elements' by next to nothing, and Bi's in Bi₂Se₃ by over half."], "caution": "Some of these results are doubtful; see the notes after them.", "structure": {"cell": {"a": 4.102, "c": 4.369}, "sites": [["Hf", "1a", 0, 0, 0], ["Ti", "2e", 0, 0.5, 0.5], ["Pd", "1c", 0.5, 0.5, 0], ["N", "1b", 0, 0, 0.5]], "relaxed_in": "r²SCAN", "starting_structure": "a calculated one from the Alexandria database"}, "values": {"sites": {"Hf": {"Vzz_1e21_V_per_m2": -25.6, "asymmetry": 0.0, "isotope": "177Hf", "quadrupole_coupling_size_MHz": 2090, "highest_NQR_line_MHz": 448}, "Ti": {"Vzz_1e21_V_per_m2": -8.73, "asymmetry": 0.06, "isotope": "49Ti", "quadrupole_coupling_size_MHz": 52.1, "highest_NQR_line_MHz": 11.2}, "Pd": {"Vzz_1e21_V_per_m2": null}, "N": {"Vzz_1e21_V_per_m2": 0.31, "asymmetry": 0.0, "Vzz_axis": "along c (towards a neighbouring Hf)", "isotope": "14N", "quadrupole_coupling_size_MHz": 0.152, "highest_NQR_line_MHz": 0.114}}}, "ground_state": {"method": "r²SCAN", "program": "dft", "energy_above_hull_meV_per_atom": 62, "magnetic_order": "none"}, "notes_on_the_results": {"notes": ["In 10²¹ V/m², Vzz comes out as −1.57 (asymmetry 0.00) at Pd. That isn't given as a value, since it's what is left of large parts that cancel, on which our codes have disagreed.", "By Löwdin's projections, N's p orbital along the axis of Vzz holds 1.42 electrons, and the two across it 1.42 each on average. These counts move charge from anions to cations, so they compare only between sites with like neighbours, and to about 0.03 electron. In our tests an imbalance of under 0.2 electron followed the gradient poorly.", "At Hf and Ti, a coarser mesh of k-points may change the gradient by up to a quarter, or by 0.04 × 10²¹ V/m² where it is small."]}, "run_times": {"this_property": ["r²SCAN single point with electric field gradients, 2 runs (5 atoms): 15 s (2,420 k-points) and 34 s (5,096 k-points) on 4 vCPUs (AMD EPYC).", "r²SCAN single point (5 atoms, 1,152 k-points): 11 s on 4 vCPUs (AMD EPYC).", "Together these used 4.0 vCPU-minutes."]}}